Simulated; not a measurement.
{"formula": "CoRe2O8", "space_group": "P-3m1", "property": "orbital make-up of the electronic states", "method": {"name": "r²SCAN+U+rVV10 (U = 2.3 eV on Co), with Löwdin's projections of the states", "program": "our DFT code", "known_error": "In our tests on eleven compounds of Cr to Ni, VASP's U, which acts on other orbitals than our DFT code's, gave the d states 1 to 9 points more of the valence edge, in one made the lowest empty state another band's, and moved the d states' centre up by up to 0.4 eV and the anion's p down by up to 0.6 in the five where those were compared, while another choice of orbitals often changes a share by 10 to 60% of itself."}, "notes": ["Our DFT code projects the states on free atoms' orbitals, made orthogonal by Löwdin's method, and our own script averages over energy, so counts and shares are approximate.", "A shell's centre is the mean energy of the middle 80% of its filled states, over all its element's atoms, and its marks are the means around their 10% and 90% points. Its count includes its share of the bonds, so a formally empty shell has one too.", "What a shell has below the lowest energy that is counted, as in the 2s bands of N, O and F, is left out, so its count can be short.", "Energies are from the valence-band top, and states are counted down to −12 eV. A shell may have gaps between its marks, so its centre is a mean and needn't be a level. Weight in a distant band can pull a mark far out, and the centre too.", "The U lowers the filled states of the shell that it acts on and raises the empty ones, so these figures depend on its size.", "The shares of the highest filled and the lowest empty state are means over any states that are degenerate with them. Those within 0.3 eV can differ, since a flatter band nearby can outweigh that state.", "The rest of the states lies in shells that aren't named, such as most elements' outer s, or in no orbital, as between the atoms. Most metals' empty p shells aren't projected on, so their neighbours' counts and shares take in part of that weight.", "These states are calculated without spin–orbit coupling, which would split Re 5d.", "The remaining notes are on the crystal's structure and ground state.", "In our tests on oxides, the gap in r²SCAN with a U missed measured ones by 0.5 eV on average, and was about as often too wide as too narrow.", "r²SCAN+U+rVV10 can choose the wrong magnetic order, or give one to a crystal that really has none."], "caution": "The crystal's structure or ground state is in some doubt; see the notes after the results.", "structure": {"cell": {"a": 5.749, "c": 5.901}, "sites": [["Co", "1a", 0, 0, 0], ["Re", "2d", "1/3", "2/3", 0.291], ["O", "2d", "1/3", "2/3", 0.581], ["O", "6i", 0.1692, 0.8308, 0.195]], "relaxed_in": "r²SCAN+U+rVV10 (U = 2.3 eV on Co)", "starting_structure": "a calculated one from the Materials Project"}, "values": {"filled_shells": {"Co 3d": {"electrons_per_atom": 7.1, "centre_eV": -2.38, "lower_mark_eV": -5.6, "upper_mark_eV": -0.2}, "Re 5d": {"electrons_per_atom": 3.9, "centre_eV": -5.37, "lower_mark_eV": -6.3, "upper_mark_eV": -4.0}, "O 2p": {"electrons_per_atom": 4.7, "centre_eV": -3.24, "lower_mark_eV": -6.0, "upper_mark_eV": -1.3}}, "shares_within_0.3_eV_of_the_valence_band_top_percent": {"Co 3d": 74, "O 2p": 22, "Re 5d": 2, "the rest": 1}, "shares_within_0.3_eV_of_the_conduction_band_bottom_percent": {"Co 3d": 46, "Re 5d": 28, "O 2p": 24, "the rest": 3}, "shares_of_the_highest_filled_state_percent": {"Co 3d": 71, "O 2p": 27, "Re 5d": 1, "the rest": 1}, "shares_of_the_lowest_empty_state_percent": {"Co 3d": 47, "Re 5d": 28, "O 2p": 22, "the rest": 2}, "other_spins_edge_below_the_valence_band_top_eV": 0.71, "other_spins_edge_above_the_conduction_band_bottom_eV": 0.35, "top_and_bottom_have_opposite_spins": false}, "ground_state": {"method": "r²SCAN+U+rVV10", "program": "our DFT code", "energy_above_hull_meV_per_atom": 0, "magnetic_order": "ferromagnetic", "kind_of_order_is_decided_in_this_method": false}, "notes_on_the_results": {"notes": ["The remaining notes are on the crystal's structure and ground state.", "The magnetic order is undecided, since the lowest states are too close to rank with confidence.", "The gap depends on the order: in r²SCAN+U+rVV10 and on the same k-points, another state, with opposed spins and no net moment, has a gap that is 0.07 eV wider.", "The electrons with a U may settle in several states, and this is the lowest that a search found in this cell."]}, "run_times": {"this_property": ["Our DFT code, r²SCAN+U+rVV10 single point with density of states (11 atoms, 5×5×5 k-mesh, 1,210-point k-mesh for the density of states, spin-polarised): 24 s on 16 vCPUs (AMD EPYC)."]}}